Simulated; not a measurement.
{"formula": "Mg(H2PO4)2·2H2O", "space_group": "P2_1/c", "property": "large polarons", "method": {"name": "r²SCAN+rVV10, by Fröhlich's model and Feynman's solution of it, from the band masses, the Born charges and the vibrations at Γ, with the response to a field in r²SCAN", "program": "dft", "known_error": "In our tests on six simple semiconductors and halides, the electrons' coupling lay within 20% of the value that follows from measurements in five (listed by Devreese, arXiv:cond-mat/0004497) and was half of it in CuCl (whose measured phonon we took from memory), and holes, edges of d or f bands and compounds of Pb, Bi or Po weren't tested."}, "notes": ["Masses are in electron masses, at the polar phonons' energy from each band edge, and α is the Fröhlich coupling. The model leaves out short-range forces, which can trap a carrier whatever its α.", "Here k is in the reciprocal vectors of the cell that is given.", "The remaining notes are on the crystal's structure and ground state.", "The gap in r²SCAN+rVV10 is typically 20 to 30% too narrow, by our tests."], "caution": "Some of these results are doubtful; see the notes after them.", "structure": {"cell": {"a": 5.225, "b": 9.89, "c": 8.53, "beta": 123.78}, "sites": [["Mg", "2a", 0, 0, 0], ["H", "4e", 0.1164, 0.2182, 0.5046], ["H", "4e", 0.4021, 0.5759, 0.3361], ["H", "4e", 0.4153, 0.0465, 0.7287], ["H", "4e", 0.4659, 0.6125, 0.1055], ["P", "4e", 0.1019, 0.714, 0.8425], ["O", "4e", 0.0069, 0.163, 0.8519], ["O", "4e", 0.1288, 0.1614, 0.6063], ["O", "4e", 0.1246, 0.6336, 0.3622], ["O", "4e", 0.4229, 0.6471, 0.9834], ["O", "4e", 0.4681, 0.0355, 0.2036]], "relaxed_in": "r²SCAN+rVV10", "starting_structure": "a calculated one from the Materials Project"}, "values": {"electron_frohlich_coupling": 2.18, "electron_polaron_binding_meV": 192, "electron_polaron_mass_m_e": 0.76, "hole_frohlich_coupling": 11.9, "hole_polaron_binding_meV": null, "hole_polaron_mass_m_e": null, "mean_longitudinal_polar_phonon_meV": 86}, "ground_state": {"method": "r²SCAN+rVV10", "program": "dft", "energy_above_hull_meV_per_atom": 0, "magnetic_order": "none"}, "notes_on_the_results": {"notes": ["ε∞ is 2.38 and ε₀ is 5.07, and 1/ε∞ − 1/ε₀, as a mean over directions, is 0.223. The longitudinal polar modes that screen most lie between 29 and 382 meV. One mean stands for them only roughly.", "Electrons, at Γ: the conductivity mass is 0.50, and α uses ⟨√m⟩² = 0.50. Summed over the polar modes, α is 2.18, and with a mean phonon of 86 meV the length √(ħ/2mω) is 9.5 Å. The polaron is bound by 192 meV, and its mass is 0.76.", "Holes, at a point near k = (0.22, 0, −0.53): the conductivity mass is 14, and α uses ⟨√m⟩² = 15. Summed over the polar modes, α is 11.88, and with a mean phonon of 86 meV the length √(ħ/2mω) is 1.7 Å. The polaron is bound by 1530 meV, and its mass is 4600. The polaron's binding and mass count as no value, since so strongly coupled a carrier may well trap itself and hop, which a large polaron's model doesn't describe."]}, "run_times": {"this_property": ["r²SCAN+rVV10 finite-difference Γ-point phonons with their ground state (42 atoms, 36 k-points): 8.3 min on 16 vCPUs (Intel Xeon).", "r²SCAN DFPT permittivity and Born charges with their ground state (42 atoms, 36 k-points, further k-points of its own for the field's response): 24 s on 16 vCPUs (Intel Xeon).", "r²SCAN+rVV10 single point with band energies, 2 runs (42 atoms, 36 k-points): 21 s (bands at 105 k-points) and 33 s (bands at 196 k-points) on 16 vCPUs (Intel Xeon).", "Together these used 2.6 vCPU-hours."]}}